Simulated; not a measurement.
{"material": "amorphous Hf₀.₉Pr₀.₁O₁.₉₅ on GaN", "family": "amorphous insulators on GaN and silicon carbide", "design": {"channel": "GaN", "host": "Hf", "guest": "Pr", "share": 0.1, "nitrogen": 0}, "what": "one cell of amorphous Hf₀.₉Pr₀.₁O₁.₉₅", "formula": "Hf32Pr4O70", "method": "Quenched from the melt with the learned potential PET-MAD, which also gave the vibrations, and relaxed with its cell in r²SCAN (our DFT code). The gap with vibrations is from one snapshot, so its difference from the gap at rest is noisy. A gap is at Γ. It passes over one filled level for every 20 anions, and up to as many empty ones that are spread over fewer than ten atoms. The optical permittivity is from r²SCAN in VASP.", "check_against_measurements": {"summary": "Barriers for holes were compared with 18 photoemission values from three groups, mostly of simple oxides on GaN. A change of insulator within one group's values was 0.63 eV off, against 1.03 eV for predicting no change, but among the metal oxides alone it was hardly better than predicting no change. Barriers for electrons failed the same check (1.6 eV off, no better than no change), and oxynitrides, the interface's own dipole and the other properties are unchecked.", "properties": {"barrier for holes": {"bar": "missed, with an error in a change of 0.63 eV, where 0.5 was allowed and predicting no change gives 1.03", "least_change_taken_as_resolved": "0.65 eV"}}, "failed": {"barrier for electrons": "an error in a change of 1.63 eV, against a bar of 0.50 and 1.60 for predicting no change"}}, "known_limit": "Against 12 measured cases on GaN and SiC, ten of this method's conduction edges were within about 0.8 eV, as often high as low. MgO's was about 3 eV too low, and that of an oxide of Al and Ti 1.5 eV too high. So a change in the barrier for electrons between insulators was no better than predicting none. Where our DFT code holds a lanthanide's 4f shell in the core, it uses pslibrary's PAW files with an added f projector. That projector was set by agreement with VASP, so a repeat in VASP isn't wholly independent.", "caveats": ["The learned potential treated Pr as La. DFT has Pr with its 4f shell in the core, so the edges leave out any 4f levels.", "By our own rule, a cell is partly crystallised if its cations' strongest Bragg peak is over half a perfect crystal's. Glassy ones have 0.15 to 0.4 of it, and some lie between.", "The hybrid's gaps of these glasses can miss those of real films by about 2 eV either way. Silica's is 9.9 eV against a measured 8.9 (Afanas'ev and Stesmans, 2000), and MgO's barriers on GaN are 2.3 eV for holes and 0.1 for electrons, against a measured 1.2 and 2.8 (Supardan and colleagues, 2019)."], "quench_ps": 14.1, "partly_crystallised": false, "density_g_cm3": 8.867, "optical_permittivity_zz": 4.202, "gap_ev": {"r2scan": 4.817, "hse06": 5.89, "dielectric_dependent_pbe0": 6.161, "dielectric_dependent_pbe0_with_vibrations": 6.022}, "cations": {"Hf": {"anions_around": 6.531, "median_bond_angstrom": 2.111}, "Pr": {"anions_around": 7.0, "median_bond_angstrom": 2.485}}, "largest_force_left_ev_angstrom": 0.028, "structure_from_learned_potential": {"lattice_angstrom": [[11.177, 0.0, 0.0], [0.0, 11.177, 0.0], [0.0, 0.0, 11.177]], "sites_fractional": [["Hf", 0.5396, 0.5514, 0.7838], ["Hf", 0.1045, 0.1734, 0.8689], ["Hf", 0.8594, 0.8297, 0.2162], ["O", 0.3816, 0.897, 0.6301], ["O", 0.4141, 0.1522, 0.7095], ["Pr", 0.438, 0.4917, 0.5054], ["O", 0.4385, 0.204, 0.9633], ["Hf", 0.8754, 0.5395, 0.249], ["O", 0.3287, 0.2185, 0.2286], ["O", 0.6009, 0.9537, 0.7637], ["O", 0.1112, 0.1227, 0.5628], ["O", 0.9715, 0.9159, 0.367], ["O", 0.737, 0.6427, 0.1607], ["Pr", 0.79, 0.6563, 0.9464], ["O", 0.4133, 0.6609, 0.6653], ["O", 0.9766, 0.4848, 0.0897], ["O", 0.4362, 0.4492, 0.9132], ["O", 0.5327, 0.3108, 0.4633], ["O", 0.4917, 0.514, 0.1379], ["Hf", 0.5706, 0.2249, 0.6225], ["O", 0.9794, 0.9053, 0.6309], ["Hf", 0.7489, 0.8713, 0.6903], ["O", 0.7686, 0.8665, 0.0648], ["O", 0.0602, 0.3642, 0.5417], ["O", 0.531, 0.9935, 0.0718], ["Pr", 0.61, 0.3661, 0.0506], ["Hf", 0.228, 0.905, 0.9256], ["Hf", 0.0952, 0.6143, 0.0351], ["O", 0.2844, 0.6234, 0.4698], ["Hf", 0.1451, 0.2493, 0.4279], ["Hf", 0.718, 0.6313, 0.5128], ["O", 0.0886, 0.685, 0.6142], ["O", 0.2011, 0.0737, 0.9892], ["O", 0.9616, 0.7037, 0.143], ["O", 0.2075, 0.7976, 0.7705], ["O", 0.5846, 0.2269, 0.2114], ["Hf", 0.1835, 0.5534, 0.335], ["O", 0.2194, 0.753, 0.0182], ["O", 0.8298, 0.1691, 0.1703], ["Hf", 0.7987, 0.2098, 0.8262], ["Hf", 0.6371, 0.945, 0.432], ["O", 0.1065, 0.7295, 0.3589], ["O", 0.7107, 0.0918, 0.9741], ["O", 0.5525, 0.0862, 0.5101], ["Hf", 0.4578, 0.1907, 0.3514], ["Hf", 0.1822, 0.895, 0.3289], ["O", 0.2549, 0.3959, 0.3953], ["Hf", 0.9782, 0.7781, 0.4867], ["O", 0.597, 0.8227, 0.2874], ["O", 0.8083, 0.4865, 0.4375], ["Hf", 0.362, 0.5928, 0.022], ["O", 0.9999, 0.6386, 0.8713], ["O", 0.1926, 0.0443, 0.7705], ["O", 0.0429, 0.2465, 0.2453], ["O", 0.6344, 0.8032, 0.5441], ["Hf", 0.267, 0.7552, 0.5905], ["Hf", 0.2774, 0.0511, 0.614], ["O", 0.4696, 0.3847, 0.6923], ["O", 0.6297, 0.5311, 0.6236], ["O", 0.898, 0.4606, 0.6906], ["O", 0.6407, 0.7242, 0.7745], ["O", 0.7578, 0.2457, 0.6316], ["O", 0.9601, 0.9684, 0.1411], ["Hf", 0.666, 0.0781, 0.164], ["O", 0.9692, 0.2156, 0.7351], ["Hf", 0.5742, 0.6529, 0.2258], ["Hf", 0.8792, 0.3649, 0.5482], ["O", 0.582, 0.5938, 0.3908], ["O", 0.2065, 0.3051, 0.7941], ["O", 0.9175, 0.1845, 0.4519], ["O", 0.6621, 0.5125, 0.9019], ["O", 0.3483, 0.8422, 0.3512], ["Hf", 0.9303, 0.3053, 0.0873], ["O", 0.4479, 0.6804, 0.8905], ["Hf", 0.0231, 0.7872, 0.7665], ["Hf", 0.3803, 0.2987, 0.8264], ["O", 0.7791, 0.9847, 0.5446], ["Hf", 0.9349, 0.083, 0.6089], ["O", 0.2281, 0.5692, 0.1644], ["Hf", 0.4331, 0.8959, 0.2015], ["O", 0.7631, 0.9918, 0.2988], ["O", 0.2107, 0.5308, 0.9282], ["O", 0.1094, 0.2724, 0.0283], ["Hf", 0.878, 0.9705, 0.9626], ["O", 0.9396, 0.1436, 0.9524], ["O", 0.8484, 0.7215, 0.6117], ["Hf", 0.9378, 0.0906, 0.2937], ["O", 0.1306, 0.0744, 0.3196], ["O", 0.8439, 0.7128, 0.3697], ["O", 0.8312, 0.0336, 0.7703], ["O", 0.8134, 0.3354, 0.9509], ["O", 0.6149, 0.2171, 0.8077], ["O", 0.0426, 0.9075, 0.9052], ["O", 0.1877, 0.9032, 0.5123], ["Hf", 0.4784, 0.814, 0.765], ["O", 0.265, 0.9626, 0.1707], ["O", 0.5229, 0.0294, 0.2991], ["Hf", 0.1904, 0.1499, 0.1534], ["O", 0.7933, 0.3989, 0.1872], ["O", 0.442, 0.7343, 0.128], ["O", 0.0223, 0.496, 0.3351], ["Pr", 0.0889, 0.4794, 0.7326], ["O", 0.3125, 0.1672, 0.4703], ["O", 0.8493, 0.8243, 0.839], ["Hf", 0.5352, 0.0649, 0.902], ["O", 0.4034, 0.9302, 0.885]]}, "structure_after_r2scan": {"lattice_angstrom": [[11.155, 0.067, -0.021], [0.067, 11.322, -0.167], [-0.021, -0.167, 10.968]], "sites_fractional": [["Hf", 0.5412, 0.5509, 0.7879], ["Hf", 0.1008, 0.1738, 0.8642], ["Hf", 0.8536, 0.8293, 0.2138], ["O", 0.3826, 0.8932, 0.6337], ["O", 0.4132, 0.1495, 0.721], ["Pr", 0.4444, 0.4959, 0.5039], ["O", 0.4344, 0.214, 0.9693], ["Hf", 0.8747, 0.5411, 0.2518], ["O", 0.3186, 0.2179, 0.2418], ["O", 0.6004, 0.9508, 0.7691], ["O", 0.1121, 0.1184, 0.55], ["O", 0.9731, 0.9147, 0.3682], ["O", 0.737, 0.643, 0.1584], ["Pr", 0.7922, 0.6616, 0.9453], ["O", 0.4142, 0.6577, 0.6668], ["O", 0.9763, 0.4824, 0.0954], ["O", 0.4381, 0.452, 0.915], ["O", 0.5347, 0.3114, 0.4635], ["O", 0.4908, 0.5163, 0.1411], ["Hf", 0.5659, 0.2292, 0.6261], ["O", 0.9847, 0.8986, 0.6305], ["Hf", 0.7497, 0.8715, 0.6903], ["O", 0.7629, 0.8673, 0.0608], ["O", 0.0569, 0.3567, 0.5371], ["O", 0.5291, 0.0005, 0.0689], ["Pr", 0.6071, 0.3664, 0.0467], ["Hf", 0.2261, 0.9007, 0.9419], ["Hf", 0.0922, 0.6085, 0.0329], ["O", 0.3039, 0.6401, 0.4506], ["Hf", 0.1559, 0.2491, 0.4255], ["Hf", 0.722, 0.6289, 0.5192], ["O", 0.0962, 0.6774, 0.6084], ["O", 0.2025, 0.0783, 0.9833], ["O", 0.9567, 0.7076, 0.1287], ["O", 0.2095, 0.7951, 0.7757], ["O", 0.5811, 0.2303, 0.2095], ["Hf", 0.1892, 0.555, 0.3346], ["O", 0.2152, 0.7422, 0.0218], ["O", 0.8311, 0.1696, 0.1749], ["Hf", 0.7947, 0.206, 0.8256], ["Hf", 0.6376, 0.9448, 0.4326], ["O", 0.1143, 0.7323, 0.3457], ["O", 0.7077, 0.0935, 0.9726], ["O", 0.5522, 0.0876, 0.513], ["Hf", 0.4616, 0.1897, 0.3534], ["Hf", 0.1858, 0.8953, 0.3207], ["O", 0.2577, 0.4036, 0.4086], ["Hf", 0.985, 0.7747, 0.4806], ["O", 0.6009, 0.8246, 0.2833], ["O", 0.8115, 0.4856, 0.4407], ["Hf", 0.3593, 0.593, 0.0232], ["O", 0.9985, 0.6347, 0.8671], ["O", 0.1825, 0.0444, 0.7611], ["O", 0.043, 0.2466, 0.2546], ["O", 0.6372, 0.803, 0.544], ["Hf", 0.271, 0.7538, 0.5923], ["Hf", 0.2763, 0.0456, 0.6106], ["O", 0.4621, 0.3849, 0.6912], ["O", 0.6305, 0.5286, 0.6246], ["O", 0.8964, 0.4542, 0.6947], ["O", 0.6432, 0.7228, 0.7773], ["O", 0.748, 0.2518, 0.6366], ["O", 0.9557, 0.9655, 0.1396], ["Hf", 0.6674, 0.0832, 0.1638], ["O", 0.9643, 0.2105, 0.7301], ["Hf", 0.5742, 0.6539, 0.227], ["Hf", 0.8754, 0.3581, 0.5493], ["O", 0.5867, 0.5969, 0.3925], ["O", 0.1997, 0.3045, 0.7921], ["O", 0.9041, 0.1764, 0.4569], ["O", 0.6648, 0.5137, 0.9051], ["O", 0.3576, 0.8881, 0.3542], ["Hf", 0.9258, 0.3049, 0.0924], ["O", 0.4502, 0.682, 0.8966], ["Hf", 0.0259, 0.7837, 0.7667], ["Hf", 0.3734, 0.3032, 0.8292], ["O", 0.7809, 0.9795, 0.5439], ["Hf", 0.9409, 0.0735, 0.6056], ["O", 0.2271, 0.5576, 0.1603], ["Hf", 0.4392, 0.9012, 0.1941], ["O", 0.7644, 0.9927, 0.2984], ["O", 0.21, 0.5272, 0.9183], ["O", 0.1063, 0.2739, 0.0315], ["Hf", 0.8767, 0.9709, 0.9623], ["O", 0.9392, 0.1423, 0.953], ["O", 0.8553, 0.7201, 0.6125], ["Hf", 0.9376, 0.0877, 0.2961], ["O", 0.1316, 0.0687, 0.309], ["O", 0.8459, 0.7121, 0.3674], ["O", 0.8319, 0.0312, 0.7685], ["O", 0.8095, 0.3306, 0.9547], ["O", 0.6101, 0.2218, 0.8147], ["O", 0.0447, 0.907, 0.9079], ["O", 0.1872, 0.8952, 0.5108], ["Hf", 0.4793, 0.8124, 0.7702], ["O", 0.2636, 0.9452, 0.1469], ["O", 0.5331, 0.0337, 0.2951], ["Hf", 0.1867, 0.1538, 0.1492], ["O", 0.7916, 0.3993, 0.1929], ["O", 0.4341, 0.7334, 0.138], ["O", 0.0237, 0.5146, 0.3444], ["Pr", 0.0908, 0.4804, 0.7251], ["O", 0.3182, 0.1693, 0.4782], ["O", 0.853, 0.8254, 0.8383], ["Hf", 0.526, 0.0701, 0.8995], ["O", 0.3982, 0.9306, 0.8886]]}, "run_times": ["r²SCAN and HSE06 on the channel's crystal in our DFT code (4 atoms): 11 s on 16 vCPUs (Intel Xeon).", "melt, quench and vibrations of the glass with PET-MAD, 6 runs (106 atoms): 1,609 to 2,094 s each on 4 vCPUs (AMD EPYC).", "r²SCAN relaxation of the glass in our DFT code, 6 runs (106 atoms): 144 to 896 s each on 16 vCPUs (AMD EPYC, Intel Xeon).", "levels of the glass in our DFT code, once with HSE06 and twice with dielectric-dependent PBE0, 6 runs (106 atoms): 739 to 2,829 s each on 16 vCPUs (Intel Xeon).", "melt and quench of the insulator on the channel with PET-MAD, 10 runs (283 atoms): 890 to 1,595 s each on 16 vCPUs (AMD EPYC, Intel Xeon).", "r²SCAN relaxation of the stack in our DFT code, 10 runs (373 atoms): 545 to 998 s each on 16 vCPUs (Intel Xeon)."]}